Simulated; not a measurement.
{"formula": "LiCa4B3N6", "space_group": "Im-3m", "property": "elastic stiffness", "method": {"name": "r²SCAN, from the stresses under strains of about 1% with the atoms relaxed, at 0 K", "program": "dft", "known_error": "In our tests of r²SCAN on semiconductors and insulators without moments, the bulk modulus was typically 6% from the measured one (167 crystals), and the shear modulus 4%, mostly too high (57)."}, "notes": ["The constants are the independent ones, in Voigt's notation.", "The first three moduli are a polycrystal's, as Hill's means of Reuss's and Voigt's bounds, and they give the sound speeds and the Debye temperature. The hydrostatic bulk modulus is a single crystal's, in the limit of zero pressure. The minimum conductivity is Cahill's estimate of what vibrations alone would carry in the same solid fully disordered, at high temperature, and isn't the crystal's.", "An elastically stable crystal can still have unstable vibrations.", "The remaining notes are on the crystal's structure and ground state.", "The gap in r²SCAN is typically 20 to 30% too narrow, by our tests."], "values": {"bulk_modulus_GPa": 91.6, "shear_modulus_GPa": 52.6, "young_modulus_GPa": 132, "poisson_ratio": 0.26, "elastically_stable": true, "elastic_constants_GPa": {"C11": 176, "C12": 49.5, "C44": 46.5}, "density_g_per_cm3": 2.65, "hydrostatic_bulk_modulus_GPa": 91.6, "bulk_modulus_bounds_GPa": [91.6, 91.6], "shear_modulus_bounds_GPa": [52.0, 53.1], "universal_anisotropy_index": 0.11, "bulk_over_shear_modulus": 1.74, "young_moduli_along_x_y_z_GPa": [154, 154, 154], "linear_compressibilities_along_x_y_z_per_TPa": [3.64, 3.64, 3.64], "longitudinal_sound_speed_km_per_s": 7.81, "transverse_sound_speed_km_per_s": 4.45, "mean_sound_speed_km_per_s": 4.95, "debye_temperature_K": 632, "minimum_lattice_thermal_conductivity_W_per_m_K": 1.7}, "measured": ["Measured: density 2.626 g/cm³ (cubic, X-ray density).", "Measured: density 2.615 g/cm³ (cubic, X-ray density)."], "structure": {"cell": {"a": 7.085}, "sites": [["Li", "2a", 0, 0, 0], ["Ca", "8c", 0.25, 0.25, 0.25], ["B", "6b", 0, 0.5, 0.5], ["N", "12e", 0.312, 0, 0]], "relaxed_in": "r²SCAN", "starting_structure": "a measured one from the Crystallography Open Database"}, "ground_state": {"method": "r²SCAN", "program": "dft", "energy_above_hull_meV_per_atom": 0, "magnetic_order": "none"}, "run_times": {"this_property": ["r²SCAN relaxation in a fixed cell for the elastic constants, 2 runs (14 atoms, 5×5×5 k-mesh, 4 steps): 21 to 22 s each on 4 vCPUs (Intel Xeon 6975P-C)."]}}